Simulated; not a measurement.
{"property": "capture of carriers at a defect's level", "host": "silicon", "formula": "Si", "space_group": "Fd-3m", "defect": "an interstitial Sc", "symbol": "Sc_i", "level": "(+1/0)", "series": ["Capture at the levels of Sc_i in silicon", "Capture at the (+1/0) level of Sc_i in silicon, alone and with a neighbouring defect", "Capture at the (+1/0) level of interstitials in silicon", "Capture at the (+1/0) level of interstitial Sc, in several hosts"], "method": "Every value is calculated by DFT, and not measured, in our plane-wave PAW DFT code. Each is under its method's name: the screened hybrid HSE06; DD-r²SCAN, which is r²SCAN with a share of 1/ε∞ = 0.089 of unscreened exact exchange; the middle-range hybrid HISS; or plain r²SCAN, whose gap is too narrow. The cell has 216 sites, on r²SCAN's lattice, with a shifted 2×2×2 k-mesh and smooth cutoffs centred on 300 eV (HSE06 and HISS) and 330 eV (DD-r²SCAN and r²SCAN). Each charge's start came from a search of many sites, shapes and spins in r²SCAN and HSE06. HSE06 relaxed those starts. To find two states that a downhill path joins, one charge's structure is then given the other charge and relaxed. Each method relaxed both states at those spins, and followed each along the line through the minima, with closed shells kept unpolarised. Lower electronic states were searched for at both minima's structures, and not at the other points. The points take a looser SCF tolerance than the default, which moved a test's energy by under 0.2 meV. Where the carrier leaves its orbital on the defect, the difference of the two curves is extended as a straight line. Levels have Kumagai and Oba's correction (Phys. Rev. B 89, 195205), and count from that method's own band edges. Cross-sections follow Alkauskas, Yan and Van de Walle (Phys. Rev. B 90, 075202), on each method's anharmonic curves. All take HSE06's electron–phonon coupling with the bands within 26 meV of the edge, uncorrected for the cell's charge, and a point charge's Sommerfeld factor at HSE06's harmonic mean mass. That analysis is by our own code. There is no spin–orbit coupling, dispersion term, vibrational entropy or narrowing of the gap by vibrations.", "lab_check": {"result": "This kind missed most of the marks that were set before it was compared with measurements. Only its levels passed. The figures are HSE06's, mostly for Si, Ge and GaN, and no gate oxide or silicon nitride was checked.", "levels": "Passed in HSE06 and DD-r²SCAN, and missed in the other two. 55 of 57 were found, and missed by 0.13 eV on average (10% of the gap), and by up to 0.67. DD-r²SCAN's missed by 0.13, HISS's by 0.18 and r²SCAN's by 0.28. Differences within a host missed by 0.14 eV, which is 90% of their mean size, though those over 0.2 eV had the right sign in 93% of pairs. The only three in oxides (Ga₂O₃ and ZnO) were all about 0.4 eV too shallow (34 to 71% of their depth). HSE06's gaps of GaN and AlN are 8% too narrow, and the other hybrids' 5 to 16% too wide. Oxides' gaps may be further off.", "relaxation_energies": "Missed. 20 were too large by 0.17 eV on average (53% of the measured mean), as an offset and not a factor, and the other hybrids' were larger still. In GaN about 0.07 eV of that comes from how the measured ones are defined. Changes within a host were good to 28%, and those over 0.1 eV had the right sign in 96% of pairs. Ten phonon energies were 37% too low, largely as they leave out the ions beyond the cell.", "light": "Missed. All 16 energies were too low, by 0.45 eV on average (17%; DD-r²SCAN's missed by 12% and HISS's by 11%) and by up to 1.3 in ZnO, though changes over 0.2 eV within a host all had the right sign. Ten widths in GaN were within 11% on average, but their order was unreliable.", "cross_sections": "Missed badly. 30 of 44 got a value. The 16 that release under three times their relaxation energy were off by a median factor of 10, and by up to 10⁵. The other 14 were off by a median factor of about 6,000, and by up to 10¹⁰ or more, nearly all too low, as were all 7 at attractive centres.", "barriers": "Missed. The cross-sections' own had a value for only 11, which missed by 0.02 eV on average, or as much as their size. Of the 16 classical barriers on the curves, 8 were under 0.1 eV, and the rest were 0.12 to 2.3 eV. So a high barrier or a small cross-section here doesn't show that the real capture is slow."}, "known_error": "A random sample, of 69 levels of 25 defects, was repeated in HSE06 in a cell about twice as large, at one k-point. In gaps over 2 eV the levels moved by 0.3% of the gap on average, the relaxation energies by 1.5% of their mean and the barriers by 5% of theirs. In narrower gaps those were 1.3%, 7% and 27%, the last mostly in a few cases. Cross-sections typically moved under twofold, but at worst by over 10⁵ (in Ge). By the later, fuller set of those repeats, about one in nine distances between the minima, and one in seven Huang–Rhys factors, moved by 10% or more. Searching 26 crossings in all coordinates changed their barriers by about 20% of their mean, and lowered 5 by over 0.1 eV. In a small cell, VASP's HSE06 repeated 172 sums of the two relaxation energies to 0.3% of their mean in the wider gaps, and to 0.5% in the narrower. In one more it ended in another electronic state, and was 55% higher. A barrier that rests on an extended curve is rough. Searching 47 defects again, with three times the random moves, found a state that was over 0.1 eV lower at 5 of their 154 stable charges (3%), all in oxides.", "definitions": "Q is the mass-weighted distance along the straight line from the higher charge's minimum (x = 0) to the lower's (x = 1). A charge's relaxation energy is its energy at the other's structure above its own minimum. Its phonon energy is from the cell's curvature along Q about that minimum, and its Huang–Rhys factor counts the phonons in its relaxation. A barrier on the curves is the least classical energy at which the two states meet, with the carrier at its band's edge. Tunnelling or a crossing off the line can make a real activation energy far lower, and a repulsive centre's field adds to it. Marcus's is (released − λ)²/4λ, for the mean relaxation energy λ, where the two are within twofold. A capture is inverted if it releases more than the final charge's relaxation energy. Light's energies are vertical ones, between the level and that band's edge. They're given where they lie in the gap and both charges keep the carrier on the defect, and don't show that it glows. A width is at half height, for a Gaussian. It takes one vibration along the line for all those in the cell, and so is narrower than they would give wherever soft and stiff ones both take part. A cross-section is for direct capture by many phonons alone, into one final structure, and is the coefficient over √(3kT/m), with the density-of-states mass. It leaves out capture through excited or hydrogen-like states, other vibrations, Auger capture and light, so a real one can be far larger. The carrier is taken to be in its band, though many oxides trap holes by themselves. A host's atom between the sites, with an empty site beside it, has sometimes just swung aside by about 1 Å, with its bonds whole. A small v is a vacancy.", "notes_with_values_in_HSE06_unless_they_name_another_method": ["Some of these results are doubtful; see the notes after them."], "band_gap_eV": {"HSE06": 1.14, "DD-r²SCAN": 1.15, "HISS": 1.42, "r²SCAN": 0.77}, "level_above_valence_band_eV": {"HSE06": 0.93, "DD-r²SCAN": 0.87, "HISS": 1.21, "r²SCAN": 0.6}, "distance_between_the_minima_u½Å": {"HSE06": 0.76, "DD-r²SCAN": 0.78, "HISS": 0.78, "r²SCAN": 0.71}, "longest_move_of_an_atom_Å": {"HSE06": 0.05, "DD-r²SCAN": 0.05, "HISS": 0.05, "r²SCAN": 0.05}, "states": [{"charge": 1, "net_spin_μB": 2, "structure_in_HSE06": "One Sc lies between the sites, with 10 Si at 2.50 to 2.82 Å.", "relaxation_energy_eV": {"HSE06": 0.06, "DD-r²SCAN": 0.06, "HISS": 0.06, "r²SCAN": 0.05}, "phonon_energy_meV": {"HSE06": 28, "DD-r²SCAN": 28, "HISS": 29, "r²SCAN": 28}, "Huang_Rhys_factor": {"HSE06": 2.0, "DD-r²SCAN": 2.1, "HISS": 2.2, "r²SCAN": 1.7}}, {"charge": 0, "net_spin_μB": 3, "structure_in_HSE06": "One Sc lies between the sites, with 10 Si at 2.50 to 2.79 Å.", "relaxation_energy_eV": {"HSE06": 0.05, "DD-r²SCAN": 0.05, "HISS": 0.06, "r²SCAN": 0.04}, "phonon_energy_meV": {"HSE06": 27, "DD-r²SCAN": 27, "HISS": 28, "r²SCAN": 27}, "Huang_Rhys_factor": {"HSE06": 1.8, "DD-r²SCAN": 1.9, "HISS": 1.9, "r²SCAN": 1.6}}], "electron_capture": {"reaction": "Sc_i(+1) + e⁻ → Sc_i(0)", "centre": "attractive", "energy_released_eV": {"HSE06": 0.21, "DD-r²SCAN": 0.28, "HISS": 0.21, "r²SCAN": 0.18}, "barrier_rests_on_an_extended_curve_in": "HSE06, DD-r²SCAN, HISS and r²SCAN", "barrier_on_the_curves_eV": {"HSE06": 0.15, "DD-r²SCAN": "0.3 to 0.5, by where the extension begins", "HISS": 0.12, "r²SCAN": 0.13}, "Marcus's_barrier_eV": {"HSE06": 0.12, "DD-r²SCAN": 0.22, "HISS": 0.1, "r²SCAN": 0.1}, "emitted_light_eV": {"HSE06": 0.16, "DD-r²SCAN": 0.22, "HISS": 0.15, "r²SCAN": 0.14}, "its_width_at_0_K_eV": {"HSE06": 0.08, "DD-r²SCAN": 0.08, "HISS": 0.09, "r²SCAN": 0.07}, "absorbed_light_that_frees_the_carrier_eV": {"HSE06": 0.27, "DD-r²SCAN": 0.33, "HISS": 0.27, "r²SCAN": 0.23}, "no_cross_section": "No usable electron–phonon coupling was obtained."}, "hole_capture": {"reaction": "Sc_i(0) + h⁺ → Sc_i(+1)", "centre": "neutral", "energy_released_eV": {"HSE06": 0.93, "DD-r²SCAN": 0.87, "HISS": 1.21, "r²SCAN": 0.6}, "barrier_rests_on_an_extended_curve_in": "HSE06, DD-r²SCAN, HISS and r²SCAN", "barrier_on_the_curves_eV": {"HSE06": "over 2.5", "DD-r²SCAN": "over 2.5", "HISS": "over 2.5", "r²SCAN": 1.74}, "Marcus's_barrier_eV": {"HSE06": "over 2.5", "DD-r²SCAN": "over 2.5", "HISS": "over 2.5", "r²SCAN": 1.69}, "emitted_light_eV": {"HSE06": 0.87, "DD-r²SCAN": 0.82, "HISS": 1.15, "r²SCAN": 0.55}, "its_width_at_0_K_eV": {"HSE06": 0.1, "DD-r²SCAN": 0.1, "HISS": 0.1, "r²SCAN": 0.09}, "absorbed_light_that_frees_the_carrier_eV": {"HSE06": 0.98, "DD-r²SCAN": 0.92, "HISS": 1.26, "r²SCAN": 0.64}, "doubts_on_the_cross_section": "In HSE06 the capture releases over three times its relaxation energy, where one vibration gives far too little, and other routes usually take over.", "direct_multiphonon_cross_section_at_300_K_cm²": {"HSE06": "under 1e-24", "DD-r²SCAN": "under 1e-24", "HISS": "under 1e-24", "r²SCAN": "under 1e-24"}, "in_HSE06": {"coupling_eV_per_u½Å": 0.0017, "coupling_taken_at": "Sc_i(+1)", "Sommerfeld_factor_at_300_K": 1.0}}, "agreement_between_methods": {"the_level_lies": {"in the gap's upper half": "HSE06, DD-r²SCAN, HISS and r²SCAN"}, "the_lower_barrier_on_the_curves_is": {"the electron's": "HSE06, HISS and r²SCAN"}, "the_electron's_capture_is": {"inverted": "HSE06, DD-r²SCAN, HISS and r²SCAN"}, "the_hole's_capture_is": {"inverted": "HSE06, DD-r²SCAN, HISS and r²SCAN"}, "range_of_λ_among_the_hybrids_as_percent_of_its_mean": 11}, "atoms_in_HSE06": {"orbital_that_takes_the_carrier": "By Löwdin's projections at x = 0.5 and one k-point, which can make like atoms differ, it has 28% on Sc1 (mostly d), 7% on Si5 (mostly p), 7% on Si6 (mostly p) and 6% on Si7 (mostly p), and 10% on the half of the atoms that is furthest from the defect.", "bonds_and_near_distances_that_change_most_Å_from_+1_to_0": ["Si4–Sc1 2.554 → 2.503", "Si1–Si7 2.486 → 2.445", "Si2–Si6 2.486 → 2.445", "Si3–Si5 2.486 → 2.445", "Si10–Sc1 2.819 → 2.787", "Si9–Sc1 2.819 → 2.787"], "columns": "atom | place at x = 0, in Å from the defect's middle | move to x = 1, in Å | moments at x = 0 and 1, in μB", "nearest_atoms": ["Sc1 | 0.00 0.00 0.00 | 0.00 0.00 0.00 | 0.57 0.69", "Si1 | -1.46 1.42 -1.46 | 0.01 0.03 0.01 | 0.06 0.09", "Si2 | 1.42 -1.46 -1.46 | 0.03 0.01 0.01 | 0.06 0.09", "Si3 | -1.46 -1.46 1.42 | 0.01 0.01 0.03 | 0.06 0.09", "Si4 | 1.47 1.48 1.47 | -0.03 -0.03 -0.03 | 0.07 0.09", "Si5 | 0.02 0.02 2.76 | -0.02 -0.02 0.03 | 0.07 0.12", "Si6 | 2.76 0.02 0.02 | 0.02 -0.02 -0.02 | 0.07 0.12", "Si7 | 0.02 2.77 0.02 | -0.02 0.02 -0.02 | 0.07 0.12", "Si8 | 0.00 -2.82 0.00 | 0.00 0.03 0.00 | 0.10 0.12", "Si9 | -2.82 0.00 0.00 | 0.03 0.00 0.00 | 0.10 0.12", "Si10 | 0.00 0.00 -2.82 | 0.00 0.00 0.03 | 0.10 0.12", "Si11 | 2.81 2.81 2.81 | -0.03 -0.03 -0.03 | 0.01 0.01"]}, "curves_in_HSE06": {"columns": "x | Q in u½Å | the cell's energy in eV above its own minimum, of Sc_i(+1) | of Sc_i(0). Brackets mark a point that the curve leaves out, as one charge's electrons are changing their state there or before it, and a dash one that wasn't obtained.", "points": ["-7.39 | -5.62 | 2.585 | –", "-5.31 | -4.04 | 1.386 | –", "-3.39 | -2.58 | 0.586 | (0.822)", "-1.59 | -1.21 | 0.134 | (0.308)", "0.00 | 0.00 | 0.000 | 0.049", "0.25 | 0.19 | 0.003 | 0.028", "0.50 | 0.38 | 0.014 | 0.013", "0.75 | 0.57 | 0.031 | 0.003", "1.00 | 0.76 | 0.056 | 0.000", "2.65 | 2.02 | (0.169) | 0.152", "4.25 | 3.23 | – | 0.622", "5.78 | 4.39 | – | 1.420", "7.32 | 5.56 | – | 2.621"]}, "host_crystal": {"primitive_cell_Å": ["0.0000 2.7221 -2.7221", "-2.7221 -2.7221 0.0000", "0.0000 2.7221 2.7221"], "supercell_matrix": [[-3, -6, -3], [-3, 0, 3], [-3, 0, -3]], "nearest_image_Å": 16.3, "means_over_directions_in_HSE06": {"optical_permittivity": 11.22, "static_permittivity": 11.2}, "masses_of_one_band_and_valley_in_HSE06": {"electron": {"density_of_states": 0.32, "harmonic_mean": 0.26}, "hole": {"density_of_states": 0.57, "harmonic_mean": 0.22}}}, "notes_on_the_results": {"notes_with_values_in_HSE06_unless_they_name_another_method": ["Sc_i(+1) has parallel spins that are shared among several atoms, which a hybrid's single determinant may favour too much.", "Sc_i(0) has parallel spins that are shared among several atoms, which a hybrid's single determinant may favour too much.", "In the search for starts Sc_i(0) had another spin within 0.1 eV, so its spin is undecided."]}, "run_times": ["HSE06 relaxation and search for lower electronic states in our DFT code, 3 runs (217 atoms): 31 to 44 s each on one H200.", "HSE06 in our DFT code: both charges' relaxations, the points of both curves, and the searches for lower electronic states (217 atoms): 341 s on one H200.", "HSE06 relaxation of the perfect supercell, and band edges in the primitive cell, in our DFT code (216 atoms): 23 s on one H200.", "HSE06 electron–phonon couplings with the band edges in our DFT code (217 atoms): 277 s on one H200.", "DD-r²SCAN in our DFT code: both charges' relaxations, the points of both curves, and the searches for lower electronic states (217 atoms): 455 s on one H200.", "DD-r²SCAN relaxation of the perfect supercell, and band edges in the primitive cell, in our DFT code (216 atoms): 18 s on one H200.", "HISS in our DFT code: both charges' relaxations, the points of both curves, and the searches for lower electronic states (217 atoms): 429 s on one H200.", "HISS relaxation of the perfect supercell, and band edges in the primitive cell, in our DFT code (216 atoms): 29 s on one H100.", "r²SCAN in our DFT code: both charges' relaxations, the points of both curves, and the searches for lower electronic states (217 atoms): 2,242 s on 32 vCPUs (AMD EPYC).", "r²SCAN relaxation of the perfect supercell, and band edges in the primitive cell, in our DFT code (216 atoms): 31 s on 32 vCPUs (AMD EPYC)."]}